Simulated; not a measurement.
{"formula": "Fr2TlCrF6", "space_group": "Fm-3m", "property": "magnetic ordering temperature, exchange couplings and magnons", "method": {"name": "r²SCAN+U (U = 1 eV on Cr) fit to collinear orders' energies, with a classical Monte Carlo", "program": "The DFT code and UppASD 6.0.2", "known_error": "On oxides and fluorides with a U it was mostly too low, and came within a quarter of the measured ordering temperature for 7 of 9 in our first test but only 1 of 11 in a second, where it gave 0.1 to 2 times the measured one, and it was far too high for a ferromagnetic iodide."}, "notes": ["These values belong to the calculated collinear order, which may well not be the real one, and another order would have others.", "The couplings are from the energies of collinear orders, with the relaxed crystal held. 10 runs were made, in cells of up to 40 atoms. The k-meshes have 12 to 36 points.", "The model leaves out anisotropy, which can hold a collinear order against a small gain.", "The Curie–Weiss temperature is much rougher than an ordering temperature, and can have the wrong sign where couplings compete.", "A coupling's neighbours are the number of such pairs that an atom of its first site has, on average.", "With the same couplings, quantum spins S would have mean-field and Curie–Weiss temperatures (S + 1)/S times as large as these classical ones.", "With a U the couplings and magnons may still be too strong. Classical spins order too low, which can hide that in the temperature.", "The values leave out spin–orbit coupling.", "The remaining notes are on the crystal's structure and ground state.", "Nearly all the compounds of Fr from which the hull is built are copies of like elements' compounds, so a missing competing phase is likelier than usual.", "In our tests on five chlorides and bromides, the gap in r²SCAN with a U was up to 1.5 eV too narrow. We have tested no fluoride, whose gap may be several eV too narrow.", "With spin–orbit coupling a gap in r²SCAN+U is usually too narrow, so it needn't be nearer the real one than the gap without.", "r²SCAN+U can choose the wrong magnetic order, or give one to a crystal that really has none."], "caution": "Some of these results are doubtful; see the notes after them.", "values": {"curie_temperature_K": null, "mean_field_temperature_K": null, "curie_weiss_temperature_K": -1.3, "model_keeps_the_order": false, "magnon_bandwidth_meV": null, "mean_spins_with_what_they_induce_μB": {"Cr": 3.0}, "chief_couplings": [{"pair": "Cr–Cr", "distance_Å": 6.54, "neighbours": 12, "J_meV": -0.01}, {"pair": "Cr–Cr", "distance_Å": 9.26, "neighbours": 6, "J_meV": -0.03}]}, "structure": {"cell": {"a": 9.256}, "sites": [["Fr", "8c", 0.25, 0.25, 0.25], ["Tl", "4a", 0, 0, 0], ["Cr", "4b", 0.5, 0.5, 0.5], ["F", "24e", 0.292, 0, 0]], "relaxed_in": "r²SCAN+U (U = 1 eV on Cr)", "starting_structure": "a guess, made by putting other elements into another crystal's structure, with its cell estimated from like compounds, by learned potentials and a fit to DFT's volumes"}, "ground_state": {"method": "r²SCAN+U", "program": "dft", "energy_above_hull_meV_per_atom": 0, "magnetic_order": "ferromagnetic", "kind_of_order_is_decided_in_this_method": false}, "notes_on_the_results": {"notes": ["They are fitted to E = −Σ J e·e over pairs of unit vectors, so a positive J favours parallel spins. There are 2 couplings, out to 9.3 Å, which take in those of longer bonds. The fit misses the energies by 0.00 meV per spin, where those energies span 0.26 meV per spin. One of the orders lies 0.26 meV per spin below the calculated order.", "All of one atom's couplings add up to: Cr −0.34 meV.", "Cooled in UppASD, the model ends in a spiral or canted state, 0.26 meV per spin below this order. In that state the Cr–Cr pairs at 6.54 Å that are parallel in this order have a mean cosine of 0.00, and the Cr–Cr pairs at 9.26 Å that are parallel in this order have a mean cosine of −1.00.", "In a classical Monte Carlo (UppASD) the cooled state orders at 0.45 K, against 0.65 K in mean field. Since that state isn't the collinear order that was calculated, neither of its temperatures is given as a value. The order's stiffness depends on distant couplings, which stand in for all longer ones, so the Monte Carlo's figure is rough.", "The remaining notes are on the crystal's structure and ground state.", "The magnetic order is undecided, since the lowest states are too close to rank with confidence.", "The gap depends on the order: in r²SCAN+U and on the same k-points, another state, with opposed spins and no net moment, has a gap that is 0.15 eV wider."]}, "run_times": {"this_property": ["r²SCAN+U single point, 4 runs (20 atoms, 36 k-points, spin-polarised): 29 to 57 s each on 4 vCPUs (Intel Xeon), summing to 2.9 min.", "r²SCAN+U single point, 6 runs (40 atoms, spin-polarised): from 32 s to 63 s (both of those: 12 k-points) on 16 vCPUs (Intel Xeon), summing to 4.8 min.", "UppASD, classical Heisenberg Monte Carlo temperature scan with the model's ground state (1 spin and 9 couplings per cell, supercells of some thousands of spins): 32 s on 16 vCPUs (AMD EPYC).", "Together these used 96 vCPU-minutes."]}}